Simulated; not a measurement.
{"formula": "CaMg3(CO3)4", "space_group": "R32", "property": "point defect", "of": {"defect": "Ca vacancy"}, "method": {"name": "r²SCAN supercell at one k-point, searched from several starting structures in PBEsol, corrected for its size, and set against HSE06's band edges", "program": "VASP 6.6.1, with our DFT code for the band edges and the permittivity, and pydefect 0.10.1 for the correction", "known_error": "This sort of defect wasn't checked systematically, but donors' levels deeper than 0.1 eV were 0.4 eV from measured ones on average, and anion vacancies' 0.6 eV, and localised holes were up to 0.8 eV too deep; formation energies were 0.5 eV off for Schottky and Frenkel pairs, nearly all in halides, and a like calculation of neutral oxygen vacancies was 0.8 eV off."}, "notes": ["Charges from +2 to −2 were calculated, in a supercell of 80 atoms whose images lie 9.5 Å apart. There, at one mean-value k-point, away from Γ, VASP relaxed 26 defect structures with PBEsol, and then, with r²SCAN, the best at each charge that the defect held. A relaxation stops, often at its first step in the second functional, once it is predicted to gain under 4 meV more in the first or 8 meV in the second, and that gain is counted. One that runs out of steps may have up to 50 meV left. The size correction (after Kumagai and Oba) uses a static permittivity of 7.8 to 8.5 by axis.", "The remaining notes are on the crystal's structure and ground state.", "The gap in r²SCAN is typically 20 to 30% too narrow, by our tests."], "caution": "Some of these results are doubtful; see the notes after them.", "values": {"host_band_gap_eV": 7.04, "stable_charges": [0, -1, -2], "further_charges_may_be_stable": true, "transition_levels": [{"charges": "0/-1", "above_valence_band_eV": null, "below_conduction_band_eV": null}, {"charges": "-1/-2", "above_valence_band_eV": 2.49, "below_conduction_band_eV": 4.54, "kind": "hole localised at the defect"}], "formation_energy_with_fermi_level_at_valence_band_top_eV": {"+2": 4.69, "0": null, "-1": 4.36, "-2": 6.85}, "formation_energy_with_fermi_level_in_mid_gap_eV": -0.18, "growth_for_these_energies": {"favours_the_defect": "most", "chemical_potentials_from_elements_at_0_K_eV": {"Ca": -7.03}, "in_equilibrium_with": ["the phases into which the crystal would decompose, in its place", "O₂ gas at 1000 K and 1 bar", "solid MgCO₃ from the Materials Project", "solid CaMg(CO₃)₂ from the Materials Project", "solid CO₂ from the Materials Project"]}, "opposite_growth": {"chemical_potentials_from_elements_at_0_K_eV": {"Ca": -4.57}, "in_equilibrium_with": ["the phases into which the crystal would decompose, in its place", "elemental C", "solid MgCO₃ from the Materials Project", "solid CaMg(CO₃)₂ from the Materials Project", "solid MgO from the Materials Project"], "adds_to_formation_energy_eV": 2.47}, "unpaired_electrons": {"-1": 1, "-2": 0}, "capture_of_a_carrier": {"charge_before": -1, "captures": "electron", "zero_phonon_line_eV": 4.54, "relaxation_energy_eV": 1.27, "mean_phonon_energy_meV": 104, "huang_rhys_factor": 12.3, "classical_barrier_to_nonradiative_capture_eV": 2.1, "emission_peak_if_radiative_eV": 3.27, "emission_width_at_300_K_eV": 0.87}}, "structure": {"cell": {"a": 9.507, "c": 7.773}, "sites": [["Ca", "3a", 0, 0, 0], ["Mg", "9d", 0.5438, 0, 0], ["C", "3b", 0, 0, 0.5], ["C", "9e", 0.4553, 0, 0.5], ["O", "9e", 0.5909, 0, 0.5], ["O", "9e", 0.8649, 0, 0.5], ["O", "18f", 0.0106, 0.2088, 0.1826]], "relaxed_in": "r²SCAN", "starting_structure": "a measured one from the Crystallography Open Database"}, "ground_state": {"method": "r²SCAN", "program": "our DFT code", "energy_above_hull_meV_per_atom": 5, "magnetic_order": "none"}, "notes_on_the_results": {"notes": ["Aligned by the mean electrostatic potential, HSE06's valence-band top lies 0.93 eV below r²SCAN's, and its conduction-band bottom 0.46 eV above r²SCAN's, whose gap is 5.64 eV with the supercell's settings. Unless it is said below, a deep level stays put while those edges move, so its depth changes by that edge's shift.", "The level (0/−1) isn't given: a further hole may well be held like the one before it, but this method can't show how deeply. At the level (−1/−2) the hole is localised on a single O (one with 1 C and 1 Mg neighbours). Its energy is taken from the orbital that it empties, in the distorted cell with that orbital filled, since r²SCAN would spread it out, and moves with the valence-band top from r²SCAN to HSE06. It isn't known whether the defect can turn positive.", "At a charge of −2, its 6 nearest O (at first 2.40 Å away) move about 0.15 Å outwards. At a charge of −1 the defect has the localised hole. 63% of its orbital is on one O, with 33% in all on two more O nearby. The first O's bond to C, of 1.25 Å, lengthens by 0.04 Å, and its bond to Mg, of 1.96 Å, lengthens by 0.15 Å.", "At a charge of +2 it or the atoms near it can rearrange, but the best such structure that was found misses being stable by 0.58 eV where it comes nearest: one O atom nearby moves 2.2 Å towards the site, and then has 1 C at 1.23 Å, while 2 other O atoms move 1.4 to 2.1 Å, and 4 atoms have between them formed 2 O–O bonds of 1.47 to 1.50 Å.", "These energies put the crystal 5 meV per atom above its competing phases of other formulas, which is within the functional's error, so it is taken as level with them, which narrows the chemical potentials' range or fixes them.", "At a charge of −1 the defect can capture an electron from the conduction-band bottom, which frees 4.54 eV. The atoms then move, by 2.1 amu^½ Å in mass-weighted distance, and give 1.27 eV to phonons, so the emission peaks at 3.27 eV. Of that relaxation, 0.43 eV is the correction for the cell's size, mostly for the ions' polarisation beyond it. The motion and its forces are only those within the cell. By the forces that set off that motion, the phonons' mean energy is 104 meV, and so the Huang–Rhys factor is 12. That makes the band 0.86 eV wide at half its height in the cold, and 0.87 eV at 300 K. The two states' parabolas cross 2.1 eV up, which is the classical barrier to capture without light. Any error in HSE06's gap passes into these energies. Stiff modes rule the phonons' mean energy, so the Huang–Rhys factor is a lower bound. The electron is taken from its band's edge, though by this method it first traps itself in this crystal, by 1.60 eV, which would lower the zero-phonon line by as much. In our tests in GaN, this method's emission peaks were 0.15 to 0.9 eV too low.", "At a charge of +2 at least one starting structure didn't settle, or rearranged the whole cell, and is left out. At a charge of 0 or above, the vacancy's holes can bond the anions around it in many ways. So further starting structures brought those anions together, or moved one towards the empty site. The most promising new structures, if any, were also relaxed in r²SCAN, and count where it finds them clearly lower. A still lower one isn't ruled out.", "These further numbers aren't settled. A state at a charge of +1 isn't counted, since this method can't put a further, loosely held hole on the same footing as the trapped first one. If it is counted, then by r²SCAN's own states, at +2, +1, 0, −1 and −2, without the trapped one, (+2/+1) lies 0.02 eV above the valence-band top, (+1/0) lies 0.05 eV above the valence-band top, (0/−2) lies 1.05 eV above the valence-band top and the metastable (0/−1) lies 1.07 eV above the valence-band top. A carrier in a wide orbital is counted from its band edge there, and moves with it from r²SCAN to HSE06. The energy of so spread a hole depends on the cell. At its one k-point, the perfect crystal's highest filled level lies 0.02 eV below the valence-band top.", "By this method a hole also traps itself in the perfect crystal, by 1.09 eV, so no more than the rest of its depth binds it to the defect.", "These numbers aren't settled, and are only for information. With the Fermi level at the valence-band top, the formation energy came out at 4.11 eV or less at a charge of 0. A bound isn't a run's energy, but that of the next charge with a weakly bound carrier added.", "O₂ is taken as no richer than at 1000 K and 1 bar, and all else is at 0 K. With the Fermi level less than 3.61 eV below the conduction-band bottom its energy is below zero, so it would form until it had pushed the Fermi level back.", "The size correction reaches 1.7 eV, so the energy at a charge of −2 is less sure. Only the nearest neighbours are listed, so longer bonds may be left out. HSE06 often makes so wide a gap too narrow, by a few tenths of an eV or, in the widest, by over 2 eV, so levels may lie further from one edge or both than is given, and one just inside the true gap may be missed. The edges' error also passes into the formation energies of charged states, and of those with a shallow or localised carrier."]}, "run_times": {"this_property": ["Our DFT code, r²SCAN single point (20 atoms, 54 k-points): 12 s on 4 vCPUs (AMD EPYC).", "Our DFT code, HSE06 single point with band energies (20 atoms, 3×3×3 k-mesh, bands at 4 k-points): 36 s on 16 vCPUs (AMD EPYC).", "Our DFT code, r²SCAN single point with band energies (20 atoms, 100 k-points, bands at 4 k-points): 14 s on 4 vCPUs (AMD EPYC).", "Our DFT code, r²SCAN DFPT Γ-point phonons, permittivity and Born charges with their ground state (20 atoms, 54 k-points, further k-points of its own for the field's response): 31 s on 16 vCPUs (AMD EPYC).", "pydefect, finite-size charge corrections, 26 runs: 2 to 4 s each on 4 vCPUs, summing to 66 s.", "Its runs, timed or not, include those on the perfect crystal, and any on an element, but not those behind its hull of competing phases."]}}